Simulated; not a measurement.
{"formula": "LaYGaAl", "space_group": "Amm2", "property": "orbital make-up of the electronic states", "method": {"name": "r²SCAN, with Löwdin's projections of the states", "program": "our DFT code", "known_error": "In our tests on 61 crystals, our DFT code and VASP agreed within 0.05 eV on a centre and 1 point on a share nine times in ten, but another choice of orbitals often changes a share by 10 to 60% of itself, and typically moves a centre by 0.1 eV, or by 0.3 for an early metal's d and 0.7 for a metal's p."}, "notes": ["Our DFT code projects the states on free atoms' orbitals, made orthogonal by Löwdin's method, and our own script averages over energy, so counts and shares are approximate.", "A shell's centre is the mean energy of the middle 80% of its filled states, over all its element's atoms, and its marks are the means around their 10% and 90% points. Its count includes its share of the bonds, so a formally empty shell has one too.", "Energies are from the Fermi level, and states are counted down to −12 eV, or −17 for La 5d, Y 4d, Ga 4s, Ga 4p and Al 3p. A shell may have gaps between its marks, so its centre is a mean and needn't be a level. Weight in a distant band can pull a mark far out, and the centre too.", "Densities of states are of both spins, and are converged to about 5%, except beside narrow peaks and in dips. Those at the Fermi level are averaged over about 0.1 eV, so beside a steep edge they take in its tail.", "The rest of the states lies in shells that aren't named, such as most elements' outer s, or in no orbital, as between the atoms. Most metals' empty p shells aren't projected on, so their neighbours' counts and shares take in part of that weight.", "The d shells of La and Y are wide enough to take in part of the neighbours' states, so their weight in the filled states and at the Fermi level can be too high.", "The f shell of La is empty in the free atom, so its count is mixed in from other states, and its weight in the filled states and at the Fermi level depends much on the projection."], "caution": "The crystal's structure or ground state is in some doubt; see the notes after the results.", "structure": {"cell": {"a": 4.211, "b": 4.508, "c": 11.361}, "sites": [["La", "2a", 0, 0, 0], ["Y", "2b", 0.5, 0, 0.2766], ["Ga", "2b", 0.5, 0, 0.5751], ["Al", "2a", 0, 0, 0.7116]], "relaxed_in": "r²SCAN", "starting_structure": "a calculated one from the Alexandria database"}, "values": {"filled_shells": {"La 5d": {"electrons_per_atom": 2.2, "centre_eV": -1.43, "lower_mark_eV": -5.0, "upper_mark_eV": -0.3}, "La 4f": {"electrons_per_atom": 0.1, "centre_eV": -0.93, "lower_mark_eV": -3.4, "upper_mark_eV": -0.2}, "Y 4d": {"electrons_per_atom": 1.8, "centre_eV": -1.32, "lower_mark_eV": -4.9, "upper_mark_eV": -0.2}, "Ga 4s": {"electrons_per_atom": 1.1, "centre_eV": -6.0, "lower_mark_eV": -7.3, "upper_mark_eV": -3.0}, "Ga 4p": {"electrons_per_atom": 2.4, "centre_eV": -1.62, "lower_mark_eV": -5.0, "upper_mark_eV": -0.4}, "Al 3p": {"electrons_per_atom": 2.3, "centre_eV": -1.7, "lower_mark_eV": -5.7, "upper_mark_eV": -0.4}}, "states_at_the_fermi_level_per_eV_per_atom": 0.64, "mean_states_per_eV_per_atom_in_ranges_from_the_fermi_level": {"−1.5 to 0 eV": 0.97, "−0.3 to 0 eV": 0.75, "0 to 0.3 eV": 0.55, "0 to 1.5 eV": 0.65}, "shares_at_the_fermi_level_percent": {"Y 4d": 33, "La 5d": 29, "Ga 4p": 16, "Al 3p": 13, "La 4f": 2, "the rest": 7}, "states_at_the_fermi_level_per_eV_per_atom_of_its_element": {"La 5d": 0.73, "La 4f": 0.052, "Y 4d": 0.83, "Ga 4s": 0.009, "Ga 4p": 0.41, "Al 3p": 0.34}}, "ground_state": {"method": "r²SCAN", "program": "our DFT code", "energy_above_hull_meV_per_atom": 41, "magnetic_order": "ferromagnetic", "kind_of_order_is_decided_in_this_method": false}, "notes_on_the_results": {"notes": ["Within 1.5 eV of the Fermi level the density of states, per eV and atom and averaged over about 0.1 eV, is highest (1.68) at −0.55 eV. It stays above half of that from −0.93 to −0.23 eV. Within 1.5 eV of the Fermi level it is lowest (0.49) at the upper end of that range.", "The remaining notes are on the crystal's structure and ground state.", "The magnetic order is undecided, since the lowest states are too close to rank with confidence. DFT often gives a metal weak moments that the real one lacks, so this one's may not be real."]}, "run_times": {"this_property": ["Our DFT code, r²SCAN single point with density of states (4 atoms, 9×9×9 k-mesh, 16×16×16 k-mesh for the density of states, spin-polarised): 97 s on 16 vCPUs (Intel Xeon)."]}}